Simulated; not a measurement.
{"formula": "TlPuH2Cl8", "space_group": "P-1", "property": "relaxed structure and formation energy", "method": {"name": "r²SCAN+rVV10", "program": "dft", "known_error": "On molecular and organic crystals with hydrogen in our tests, none with a Hubbard U, it put 14 formation energies 0.1 eV per atom below their measured enthalpies, and made volumes 5% too small, on average."}, "notes": ["A learned potential took the relaxation's first steps, and DFT finished it. No distortion of lower symmetry was looked for, except any that an order of spins or orbitals brings, so the crystal may be unstable against one.", "The values with spin–orbit coupling rest on a further run, with no atom moved and the spins started along c. All the others leave it out. With Pa to Cm we haven't tested the coupling's effect on the formation energy against measurement, and it can differ much between functionals and between programs.", "The hull is built from a list of measured and predicted phases of these elements, in the same method. Most of those were relaxed by a learned potential and then loosely by DFT, which in a few left the potential's cell as it was.", "In our tests the cohesive energies of Th to Cm missed by up to 1 eV per atom.", "Without spin–orbit coupling, which lowers free atoms of Tl, Pb, Bi and Po, the cohesive energy is too high.", "The density takes Pu's mass number as 244.", "A label such as Cl1 counts that element's sites, in the structure's order.", "Through its 6 Cl, Tl shares edges with 2 Pu. Through its 6 Cl, Pu shares edges with 2 Tl.", "Our list of phases has no other structure of this formula, so none was compared.", "A partly filled 5f shell has several states in r²SCAN, and a calculation can end in one that is up to 0.1 eV per atom above the lowest, with another gap and another ranking of the magnetic orders.", "The moments on plutonium are the spins alone, without the orbital moment, which opposes the spin and is usually as large or larger. The real moments on plutonium, and their order, may be quite different, or they may vanish.", "Plutonium has no stable isotope, so this crystal is radioactive.", "r²SCAN+rVV10 can choose the wrong magnetic order, or give one to a crystal that really has none."], "caution": "Some of these results are doubtful; see the notes after them.", "structure": {"cell": {"a": 6.281, "b": 7.704, "c": 7.112, "alpha": 73.98, "beta": 87.38, "gamma": 81.39}, "sites": [["Tl", "1a", 0, 0, 0], ["Pu", "1g", 0, 0.5, 0.5], ["H", "2i", 0.331, 0.3213, 0.114], ["Cl", "2i", 0.2138, 0.1866, 0.5873], ["Cl", "2i", 0.176, 0.5796, 0.1612], ["Cl", "2i", 0.2808, 0.6246, 0.6358], ["Cl", "2i", 0.4144, 0.1579, 0.1065]], "relaxed_in": "r²SCAN+rVV10", "before_relaxation": {"source": "a calculated one from the Alexandria database", "space_group": "P-1", "cell": {"a": 7.066, "b": 7.501, "c": 7.948, "alpha": 71.8, "beta": 86.93, "gamma": 84.35}, "sites": [["Tl", "1a", 0, 0, 0], ["Pu", "1g", 0, 0.5, 0.5], ["H", "2i", 0.3079, 0.3033, 0.154], ["Cl", "2i", 0.172, 0.1749, 0.6042], ["Cl", "2i", 0.1757, 0.5715, 0.1954], ["Cl", "2i", 0.2556, 0.6285, 0.6177], ["Cl", "2i", 0.3807, 0.1439, 0.1335]]}}, "values": {"formation_energy_eV_per_atom": -1.292, "energy_above_hull_meV_per_atom": 79, "cohesive_energy_eV_per_atom": 3.06, "band_gap_eV": 0.87, "gap_is_direct": true, "least_direct_gap_eV": 0.87, "density_g_per_cm3": 3.73, "volume_Å3_per_atom": 27.26, "magnetic_order": "ferromagnetic", "kind_of_order_is_decided_in_this_method": false, "net_moment_μB_per_formula_unit": 3.0, "formation_energy_with_spin_orbit_eV_per_atom": -1.3, "band_gap_with_spin_orbit_eV": 0.94, "dimensions_of_bonding": 1, "is_polar": false, "nearest_neighbours_Å": {"H–Cl": 1.3, "Pu–Cl": 2.48, "Tl–Cl": 3.17}, "neighbours": {"Tl": "6 Cl (2 at 3.17, 2 at 3.22 and 2 at 3.23 Å) [2 more Cl at 3.81 Å]", "Pu": "6 Cl (2 at 2.48, 2 at 2.51 and 2 at 2.56 Å) [PuCl₆ octahedron]", "H": "1 Cl at 1.30 Å, facing 1 Cl at 2.19 Å (Cl–H···Cl 173°)", "Cl1": "1 Pu at 2.51 Å and 1 Tl at 3.22 Å", "Cl2": "1 H at 2.19 Å (bonded to another atom), 1 Pu at 2.56 Å and 1 Tl at 3.17 Å", "Cl3": "1 Pu at 2.48 Å", "Cl4": "1 H at 1.30 Å and 1 Tl at 3.23 Å"}, "lowest_mixture_of_other_formulas": [{"formula": "HCl", "space_group": "Cmc2_1", "share_of_atoms": 0.333, "formation_energy_eV_per_atom": -0.632, "structure_is_from": "the Materials Project"}, {"formula": "PuCl4", "space_group": "C2/c", "share_of_atoms": 0.312, "formation_energy_eV_per_atom": -2.151, "structure_is_by_analogy": true}, {"formula": "Tl2PuCl6", "space_group": "P2_1/c", "share_of_atoms": 0.188, "formation_energy_eV_per_atom": -1.772, "structure_is_by_analogy": true}, {"formula": "TlCl3", "space_group": "C2/m", "share_of_atoms": 0.167, "formation_energy_eV_per_atom": -0.939, "structure_is_from": "the Materials Project"}], "energy_above_that_mixture_meV_per_atom": 79}, "notes_on_the_results": {"notes": ["The lowest orders that were compared lie within 1 meV per magnetic atom of each other, so in this method the crystal would order only below about 10 K, if at all, unless other pairs of spins couple more strongly.", "The strongest bonds, judged by their lengths, form chains, and the shortest contact between those is H–Cl at 2.19 Å. Between atoms other than H it is Cl–Cl at 3.23 Å.", "The formation energy is relative to hcp Tl, distorted δ-Pu (not its usual form, antiferromagnetic in r²SCAN+rVV10, unlike the real metal), H₂ molecules and Cl₂ molecules.", "The magnetic order is undecided, since the lowest states are too close to rank with confidence.", "The gap depends on the order: in r²SCAN+rVV10 and on the same k-points, another state, with opposed spins and no net moment, has a gap that is 0.13 eV wider.", "The band gap is direct, at the zone-boundary point k = (0.5, 0.5, 0). Both edges of the gap belong to the majority spin. The conduction bands are as low at the zone-boundary point k = (0.5, 0.5, 0.5), to within 0.01 eV. r²SCAN puts the filled 5f levels of plutonium too high and the empty ones too low, so the real gap may be much wider than r²SCAN's, as it was by 1.5 to 2 eV in our tests of three dioxides. Here k is in the reciprocal axes of the conventional cell.", "Spin–orbit coupling changes the gap by at most a third, and on average narrows the direct gaps by under a third of the least one, so the bands are taken not to be inverted by it."]}, "run_times": {"relaxation_and_ground_state": ["The learned potential PET-OMat, first guess at the structure, which DFT may not use (12 atoms): 7 s on 4 vCPUs (AMD EPYC).", "r²SCAN+rVV10 single point, 20 runs (spin-polarised): from 29 s (12 atoms, 48 k-points, light settings) to 5.0 min (24 atoms, 24 k-points, light settings) on 16 vCPUs (Intel Xeon), summing to 34 min.", "r²SCAN+rVV10 relaxation, unconverged (12 atoms, 24 k-points, spin-polarised, 30 steps): 15 min on 16 vCPUs (Intel Xeon).", "r²SCAN+rVV10 relaxation, 5 runs (spin-polarised, 2 steps): from 1.9 min (12 atoms, 60 k-points) to 10 min (24 atoms, 72 k-points) on 16 vCPUs (Intel Xeon), summing to 24 min.", "r²SCAN+rVV10 single point with band energies, 4 runs (12 atoms, spin-polarised): from 84 s (36 k-points, bands at 19 k-points) to 3.3 min (144 k-points, bands at 229 k-points) on 16 vCPUs (Intel Xeon), summing to 8.2 min.", "r²SCAN+rVV10+SOC single point with band energies, 2 runs (12 atoms, 36 k-points): 4.1 min (bands at 19 k-points) and 11 min (with a search for the band edges over many further k-points) on 16 vCPUs (Intel Xeon).", "Together these used 25 vCPU-hours."]}}